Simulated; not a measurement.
{"material": "P6₃/mcm Ti₅Si₃(10-10) on Pm-3m Sc₃InN(110)", "family": "joints between two conductors", "design": {"substrate": "Sc3InN", "film": "Ti5Si3", "fit": 1}, "method": "One abrupt interface between two stoichiometric slabs in vacuum, at 0 K, with the film strained to the substrate. Indices are on the axes of each space group's standard setting. Each crystal was relaxed beforehand in r²SCAN+rVV10 in VASP. The learned potential PET-MAD ranked its faces and endings, and with D3 chose the arrangement, and but for magnetic metals and some other magnets set the film's thinning and inner displacements and each slab's far face, which DFT holds as they are. r²SCAN+rVV10 in our DFT code (PAW, 480 eV, dipole correction) relaxed up to 6 Å on each side of the interface, and the same atoms of each slab alone, for up to three pairs of endings. The values are those of the pair with the highest work of separation less the cost of its two cuts, which is the potential's less what the bare slabs gain in DFT.", "check_against_measurements": {"summary": "The works were compared with published values for 30 pairs. The 6 pairs of solid elements, whose values rest on estimated surface energies, were 0.27 J/m² off (root mean square), but the 24 of a metal on a carbide, nitride or boride, mostly measured as liquid drops and then raised by 28% (the median by which the solid metals' calculated surface energies exceed their liquids' measured surface tensions), were 1.3 J/m² too high on average, and their differences hardly beat predicting none (1.15 against 1.26 J/m²). The work functions of 41 faces, nearly all of elements, were 0.31 eV off, and 0.11 eV too low on average. Works between other compounds, and the distance, are unchecked. About a fifth of the library was added after this comparison: most of its magnets, ordered alloys and semimetals, every crystal of over 24 atoms, and those with Pr, Nd or a noble gas.", "properties": {"work of separation": {"bar": "missed, with an error in a change of 1.18 J/m², against a bar of 0.45 and 1.44 for predicting no change", "least_change_taken_as_resolved": "1.45 J/m²"}, "contact potential": {"bar": "missed, with an error in a change of 0.41 eV, against a bar of 0.30 and 0.82 for predicting no change", "least_change_taken_as_resolved": "0.45 eV"}}}, "warnings": ["Nothing tests how far the two crystals would react in time, or whether this interface could be grown. Other faces, endings or oxygen contents can give very different values."], "substrate": {"formula": "Sc3InN", "space_group": "Pm-3m", "lattice_lengths_A": [4.453, 4.453, 4.453], "face": "(110)", "cells_in_the_ending": 1, "outer_planes_before_relaxing": "Sc, ScInN at 1.6 Å (the cut goes through a plane of Sc₂, and leaves it partly filled, with Sc)", "on_the_relaxed_bare_face": "each element's outermost atom lies at a depth of 0.0 Å for Sc, 1.3 Å for N and 1.4 Å for In", "bare_work_function_eV": 2.87}, "film": {"formula": "Ti5Si3", "space_group": "P6_3/mcm", "lattice_lengths_A": [7.44, 7.44, 5.104], "face": "(10-10)", "cells_in_the_ending": 1, "outer_planes_before_relaxing": "Ti₂, Ti₂ at 0.5 Å, Si₂ at 0.9 Å, Si₂ at 2.3 Å", "on_the_relaxed_bare_face": "each element's outermost atom lies at a depth of 0.0 Å for Ti and 0.6 Å for Si", "note": "The lattice lengths are the unstrained crystal's, and the bare levels the strained film's.", "bare_work_function_eV": 3.73}, "fit": "3 cells of Ti₅Si₃(10-10) on 4 of Sc₃InN(110), with [1-213] along [001], in 112.2 Å² and 176 atoms; the film is strained by +0.8% and −2.3% in the plane and +0.9% along its normal", "values": {"work_of_separation_J_per_m2": 2.51, "shortest_distance_across_A": 2.35, "contact_potential_eV": 0.86}, "standard_errors": {}, "definitions": {"work_of_separation_J_per_m2": "The energy to part the interface into two relaxed slabs, with the film still strained.", "shortest_distance_across_A": "The shortest distance between an atom of the substrate and one of the film.", "contact_potential_eV": "The film's work function less the substrate's, on the bare faces that join."}, "search": ["the learned potential PET-MAD, with D3's dispersion, relaxed 30 placings of 3 pairs of endings, and has a work of separation of 2.51 J/m² for this one", "Sc₃InN ends, before relaxing and in one cell of its face, in Sc, ScInN at 1.6 Å (the cut goes through a plane of Sc₂, and leaves it partly filled, with Sc)", "Ti₅Si₃ ends, before relaxing and in one cell of its face, in Ti₂, Ti₂ at 0.5 Å, Si₂ at 0.9 Å, Si₂ at 2.3 Å"], "other_endings": ["in the same DFT with Ti₅Si₃ ending in Si₂, Ti₂ at 0.4 Å, Ti₂ at 0.9 Å, Ti₂Si₂ at 2.5 Å, which ranks 0.29 J/m² behind: contact potential +1.80 eV and work of separation 2.18 J/m², with a bare work function of 4.67 eV for Ti₅Si₃ and Si–Sc nearest across (its joined cell's furthest atom, of Sc, moved 0.73 Å)", "in the same DFT with Ti₅Si₃ ending in Ti₂Si₂, Ti₂ at 1.6 Å, Ti₂ at 2.1 Å, Si₂ at 2.5 Å, which ranks 0.39 J/m² behind: contact potential +1.13 eV and work of separation 2.13 J/m², with a bare work function of 4.00 eV for Ti₅Si₃ and Si–Sc nearest across (its joined cell's furthest atom, of Sc, moved 0.66 Å)"], "bonding": "shortest distance across 2.35 Å (Ti–N, the film's atom first); contacts within 1.17 times their covalent radii and 0.7 Å of both atoms' shortest: Ti–N 1.8 per nm² at 2.35–2.56 Å, Si–Sc 5.3 per nm² at 2.60–3.15 Å, Ti–Sc 15.2 per nm² at 2.60–3.25 Å, Ti–In 3.6 per nm² at 2.93–3.50 Å", "structure": {"cell_A": [[8.906, 0.0, 0.0], [0.0, 12.595, 0.0], [0.0, 0.0, 38.4]], "symbols": "Sc Sc In N Sc Sc Sc In N Sc Sc Sc In N Sc Sc Sc In N Sc Sc Sc In N Sc Sc Sc In N Sc Sc Sc In N Sc Sc Sc In N Sc Sc Sc In N Sc Sc Sc In N Sc Sc Sc In N Sc Sc Sc In N Sc Sc Sc In N Sc Sc Sc In N Sc Sc Sc In N Sc Sc Sc In N Sc Ti Ti Si Si Ti Ti Ti Ti Si Si Si Si Ti Ti Ti Ti Ti Ti Si Si Ti Ti Ti Ti Si Si Si Si Ti Ti Ti Ti Ti Ti Si Si Ti Ti Ti Ti Si Si Si Si Ti Ti Ti Ti Ti Ti Si Si Ti Ti Ti Ti Si Si Si Si Ti Ti Ti Ti Ti Ti Si Si Ti Ti Ti Ti Si Si Si Si Ti Ti Ti Ti Ti Ti Si Si Ti Ti Ti Ti Si Si Si Si Ti Ti Ti Ti", "substrate_atoms": 80, "positions_from_the_learned_potential_A": [[2.22, 1.7, 6.83], [8.9, 12.45, 7.99], [8.9, 3.01, 8.18], [2.22, 0.08, 8.11], [2.23, 4.6, 9.49], [2.23, 1.48, 9.77], [8.9, 3.15, 11.24], [8.9, 12.54, 11.22], [2.22, 3.13, 11.23], [2.23, 1.57, 12.79], [2.23, 4.72, 12.79], [0.01, 12.54, 14.29], [8.89, 3.12, 14.3], [2.25, 12.54, 14.31], [2.18, 4.66, 15.78], [2.24, 1.46, 15.9], [8.84, 2.88, 17.49], [0.04, 12.56, 17.19], [2.15, 3.12, 17.18], [1.92, 4.5, 18.75], [2.22, 8.0, 6.83], [8.9, 6.15, 7.99], [8.9, 9.31, 8.18], [2.22, 6.37, 8.11], [2.23, 10.89, 9.49], [2.23, 7.77, 9.77], [8.9, 9.44, 11.24], [8.9, 6.25, 11.22], [2.22, 9.43, 11.23], [2.23, 7.87, 12.79], [2.23, 11.02, 12.79], [8.88, 6.36, 14.41], [0.02, 9.4, 14.41], [2.22, 6.33, 14.38], [2.26, 10.89, 15.95], [2.23, 7.82, 16.17], [0.16, 9.37, 18.18], [8.9, 6.24, 17.46], [2.26, 9.77, 17.83], [2.37, 12.04, 18.68], [6.67, 1.7, 6.83], [4.45, 12.45, 7.99], [4.45, 3.01, 8.18], [6.67, 0.08, 8.11], [6.68, 4.6, 9.49], [6.68, 1.48, 9.77], [4.45, 3.15, 11.24], [4.45, 12.54, 11.22], [6.68, 3.13, 11.23], [6.68, 1.57, 12.79], [6.68, 4.72, 12.79], [4.47, 12.53, 14.33], [4.44, 3.12, 14.31], [6.69, 12.53, 14.31], [6.65, 4.64, 15.76], [6.67, 1.47, 15.91], [4.31, 2.98, 17.5], [4.66, 12.59, 17.34], [6.62, 3.14, 17.22], [6.53, 4.62, 18.68], [6.67, 8.0, 6.83], [4.45, 6.15, 7.99], [4.45, 9.31, 8.18], [6.67, 6.37, 8.11], [6.68, 10.89, 9.49], [6.68, 7.77, 9.77], [4.45, 9.44, 11.24], [4.45, 6.25, 11.22], [6.68, 9.43, 11.23], [6.68, 7.87, 12.79], [6.68, 11.02, 12.79], [4.44, 6.34, 14.42], [4.46, 9.39, 14.44], [6.65, 6.31, 14.38], [6.73, 10.82, 15.92], [6.63, 7.79, 16.43], [4.39, 9.41, 18.19], [4.26, 6.24, 17.75], [6.73, 9.47, 17.76], [6.91, 11.49, 18.72], [4.52, 8.64, 31.44], [6.04, 4.43, 31.44], [6.65, 7.15, 31.57], [3.91, 5.92, 31.57], [8.23, 6.02, 29.96], [2.33, 7.04, 29.96], [3.79, 4.43, 29.41], [5.28, 6.53, 29.42], [6.36, 4.2, 29.0], [4.2, 8.87, 29.0], [7.18, 6.76, 27.63], [3.37, 6.3, 27.63], [6.76, 2.33, 27.21], [8.25, 4.43, 27.21], [5.3, 4.95, 26.72], [5.26, 8.11, 26.72], [7.46, 6.61, 25.05], [3.12, 6.5, 25.07], [3.66, 9.21, 25.08], [6.87, 3.83, 25.08], [5.26, 8.11, 23.44], [5.31, 4.99, 23.47], [0.84, 6.57, 22.94], [2.28, 8.66, 22.86], [3.4, 6.31, 22.51], [7.2, 6.84, 22.48], [4.26, 8.85, 21.05], [6.41, 4.24, 21.23], [3.93, 4.42, 20.75], [5.34, 6.58, 20.68], [2.38, 7.06, 20.23], [8.35, 5.99, 20.32], [7.49, 0.25, 31.44], [0.1, 8.63, 31.44], [0.71, 11.35, 31.57], [6.88, 10.12, 31.57], [2.29, 10.22, 29.96], [5.3, 11.24, 29.96], [6.76, 8.63, 29.41], [8.25, 10.73, 29.42], [0.42, 8.4, 29.0], [7.17, 0.47, 29.0], [1.25, 10.96, 27.63], [6.34, 10.5, 27.63], [0.83, 6.53, 27.21], [2.31, 8.63, 27.21], [8.26, 9.15, 26.72], [8.23, 12.31, 26.72], [1.52, 10.76, 25.12], [6.07, 10.66, 25.09], [6.63, 0.83, 25.08], [0.96, 8.05, 25.08], [8.19, 12.31, 23.46], [8.3, 9.17, 23.44], [3.8, 10.69, 22.97], [5.22, 0.23, 22.94], [6.32, 10.44, 22.56], [1.31, 11.1, 22.63], [7.05, 0.4, 21.11], [0.34, 8.33, 21.0], [6.75, 8.76, 20.12], [8.32, 10.69, 21.01], [5.07, 11.27, 20.49], [2.23, 10.09, 20.42], [1.55, 4.44, 31.44], [3.07, 0.23, 31.44], [3.68, 2.95, 31.57], [0.94, 1.73, 31.57], [5.26, 1.83, 29.96], [8.27, 2.84, 29.96], [0.83, 0.24, 29.41], [2.31, 2.33, 29.42], [3.39, 12.59, 29.0], [1.23, 4.67, 29.0], [4.22, 2.56, 27.63], [0.41, 2.11, 27.63], [3.8, 10.73, 27.21], [5.28, 0.24, 27.21], [2.33, 0.76, 26.72], [2.29, 3.91, 26.72], [4.51, 2.37, 25.1], [0.11, 2.31, 25.13], [0.71, 5.07, 25.1], [3.92, 12.21, 25.11], [2.35, 3.94, 23.56], [2.33, 0.8, 23.59], [6.79, 2.31, 22.92], [8.28, 4.47, 22.98], [0.47, 2.13, 22.65], [4.21, 2.58, 22.58], [1.37, 4.69, 21.29], [3.16, 12.57, 21.26], [0.63, 0.3, 20.79], [2.3, 2.32, 20.8], [8.36, 2.88, 20.48], [5.15, 1.79, 20.27]], "relaxed_positions_A": [[2.22, 1.7, 6.83], [8.9, 12.45, 7.99], [8.9, 3.01, 8.18], [2.22, 0.08, 8.11], [2.23, 4.6, 9.49], [2.23, 1.48, 9.77], [8.9, 3.15, 11.24], [8.9, 12.54, 11.22], [2.22, 3.13, 11.23], [2.23, 1.57, 12.79], [2.23, 4.72, 12.79], [0.01, 12.56, 14.3], [8.9, 3.13, 14.3], [2.25, 12.54, 14.32], [2.2, 4.68, 15.81], [2.24, 1.5, 15.88], [8.86, 2.96, 17.47], [0.03, 12.62, 17.2], [2.17, 3.12, 17.21], [1.98, 4.5, 18.78], [2.22, 8.0, 6.83], [8.9, 6.15, 7.99], [8.9, 9.31, 8.18], [2.22, 6.37, 8.11], [2.23, 10.89, 9.49], [2.23, 7.77, 9.77], [8.9, 9.44, 11.24], [8.9, 6.25, 11.22], [2.22, 9.43, 11.23], [2.23, 7.87, 12.79], [2.23, 11.02, 12.79], [8.89, 6.33, 14.41], [0.02, 9.41, 14.42], [2.22, 6.33, 14.37], [2.25, 10.94, 16.01], [2.21, 7.82, 16.11], [0.12, 9.44, 18.1], [8.92, 6.25, 17.48], [2.24, 9.95, 17.98], [2.35, 12.16, 18.73], [6.67, 1.7, 6.83], [4.45, 12.45, 7.99], [4.45, 3.01, 8.18], [6.67, 0.08, 8.11], [6.68, 4.6, 9.49], [6.68, 1.48, 9.77], [4.45, 3.15, 11.24], [4.45, 12.54, 11.22], [6.68, 3.13, 11.23], [6.68, 1.57, 12.79], [6.68, 4.72, 12.79], [4.47, 12.55, 14.36], [4.44, 3.13, 14.31], [6.7, 12.56, 14.32], [6.65, 4.66, 15.79], [6.68, 1.52, 15.92], [4.34, 2.98, 17.52], [4.67, 12.6, 17.36], [6.63, 3.16, 17.32], [6.5, 4.74, 18.68], [6.67, 8.0, 6.83], [4.45, 6.15, 7.99], [4.45, 9.31, 8.18], [6.67, 6.37, 8.11], [6.68, 10.89, 9.49], [6.68, 7.77, 9.77], [4.45, 9.44, 11.24], [4.45, 6.25, 11.22], [6.68, 9.43, 11.23], [6.68, 7.87, 12.79], [6.68, 11.02, 12.79], [4.45, 6.33, 14.42], [4.45, 9.41, 14.45], [6.66, 6.31, 14.38], [6.73, 10.88, 15.93], [6.65, 7.82, 16.37], [4.41, 9.49, 18.16], [4.24, 6.27, 17.67], [6.76, 9.53, 17.72], [6.93, 11.51, 18.74], [4.5, 8.66, 31.5], [6.02, 4.44, 31.5], [6.63, 7.16, 31.64], [3.89, 5.94, 31.64], [8.21, 6.04, 30.03], [2.31, 7.05, 30.02], [3.78, 4.45, 29.48], [5.26, 6.54, 29.48], [6.34, 4.21, 29.06], [4.18, 8.88, 29.06], [7.17, 6.78, 27.69], [3.36, 6.32, 27.69], [6.75, 2.35, 27.28], [8.23, 4.45, 27.28], [5.28, 4.97, 26.78], [5.24, 8.12, 26.78], [7.43, 6.61, 25.11], [3.1, 6.52, 25.11], [3.64, 9.21, 25.12], [6.85, 3.84, 25.13], [5.22, 8.12, 23.45], [5.29, 4.99, 23.51], [0.82, 6.58, 22.99], [2.24, 8.67, 22.89], [3.37, 6.31, 22.54], [7.18, 6.83, 22.52], [4.22, 8.89, 21.05], [6.41, 4.32, 21.24], [3.92, 4.4, 20.82], [5.29, 6.63, 20.71], [2.35, 7.06, 20.23], [8.33, 6.0, 20.34], [7.47, 0.26, 31.5], [0.08, 8.64, 31.5], [0.7, 11.36, 31.64], [6.86, 10.13, 31.64], [2.27, 10.23, 30.03], [5.28, 11.25, 30.02], [6.74, 8.65, 29.48], [8.23, 10.74, 29.48], [0.4, 8.41, 29.06], [7.15, 0.48, 29.06], [1.23, 10.97, 27.69], [6.32, 10.51, 27.69], [0.81, 6.54, 27.28], [2.29, 8.64, 27.28], [8.25, 9.16, 26.78], [8.21, 12.32, 26.78], [1.5, 10.78, 25.16], [6.04, 10.67, 25.14], [6.62, 0.84, 25.12], [0.94, 8.06, 25.13], [8.18, 12.34, 23.49], [8.29, 9.19, 23.48], [3.78, 10.7, 23.0], [5.2, 0.25, 22.97], [6.32, 10.47, 22.6], [1.3, 11.12, 22.65], [7.01, 0.39, 21.11], [0.3, 8.32, 21.04], [6.73, 8.78, 20.17], [8.32, 10.69, 21.02], [5.05, 11.28, 20.52], [2.19, 10.09, 20.33], [1.53, 4.46, 31.5], [3.05, 0.24, 31.5], [3.66, 2.96, 31.64], [0.92, 1.74, 31.64], [5.24, 1.84, 30.03], [8.25, 2.85, 30.02], [0.81, 0.25, 29.48], [2.29, 2.35, 29.48], [3.37, 12.61, 29.06], [1.21, 4.68, 29.06], [4.2, 2.58, 27.69], [0.39, 2.12, 27.69], [3.78, 10.74, 27.28], [5.26, 0.25, 27.28], [2.31, 0.77, 26.78], [2.27, 3.93, 26.78], [4.49, 2.38, 25.15], [0.09, 2.32, 25.17], [0.69, 5.08, 25.15], [3.9, 12.23, 25.15], [2.31, 3.95, 23.58], [2.31, 0.81, 23.61], [6.75, 2.34, 22.93], [8.26, 4.47, 23.02], [0.43, 2.14, 22.69], [4.17, 2.59, 22.64], [1.36, 4.72, 21.29], [3.11, 12.56, 21.29], [0.58, 0.31, 20.81], [2.28, 2.35, 20.85], [8.35, 2.88, 20.49], [5.08, 1.8, 20.34]], "largest_force_eV_per_A": 0.062}, "run_times": ["structure search with the learned potential PET-MAD and D3 (176 atoms): 387 s on 16 vCPUs (AMD EPYC).", "r²SCAN+rVV10 relaxation of a slab in our DFT code, 7 runs (80 to 176 atoms): 56 to 1,194 s each on 16 vCPUs (AMD EPYC).", "r²SCAN+rVV10 single point of a slab in our DFT code, 3 runs (176 atoms): 341 to 433 s each on 60 vCPUs (AMD EPYC, Intel Xeon).", "r²SCAN+rVV10 single point of a slab in our DFT code, 4 runs (80 to 96 atoms): 139 to 188 s each on 16 vCPUs (AMD EPYC)."]}